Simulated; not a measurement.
{"material": "amorphous HfO₂ on InGaSb₂", "family": "amorphous insulators on silicon, germanium and other cubic channels", "design": {"channel": "InGaSb2", "host": "Hf", "guest": null, "share": 0.5, "nitrogen": 0}, "what": "band alignment of amorphous HfO₂ and InGaSb₂(001), as the mean of 10 stacks", "method": "A stack is periodic, with two abrupt interfaces on InGaSb₂(001), and has no native oxide, interlayer, hydrogen or fixed charge. Both of the channel's faces end in Ga and In. The insulator has just enough extra anions to take the electrons of the faces' cut bonds. The channel is an unstrained, ordered cell of eight atoms, and not a random alloy. The insulator was melted and quenched between the faces by the learned potential PET-MAD, with every mass set to 25 u, under restraints that keep the channel whole, its back bonds free of anions, the anions apart and the film unpolarised. Then r²SCAN relaxed it for up to about eight steps at one k-point, with the channel's inner planes held, and lined up the two sides by the potentials at their atoms. The insulator's edges are medians over 6 cells of the glass alone, which PET-MAD quenched and r²SCAN relaxed. They are from PBE0 with 1/ε∞ of exact exchange, in one snapshot of PET-MAD's zero-point and 300 K vibrations. The channel's edges are HSE06's at r²SCAN's lattice, with the valence edge raised as spin–orbit coupling raises r²SCAN's. The code is our DFT code, but for the channel's lattice and spin–orbit shift and the glass's ε∞, which are VASP's. The optical permittivity is from r²SCAN in VASP.", "check_against_measurements": {"summary": "This method failed its check, against internal photoemission from one group on 12 channels and photoemission from seven groups on silicon. Between channels, a change in the insulator's conduction edge over the channel's valence edge was 0.68 eV off (root mean square), where 0.5 was allowed and predicting no change gives 0.70. A change of insulator was 0.69 eV off for electrons, against 0.64, and 0.87 for holes, against 0.92. Without silica, both were about twice as far off as predicting no change. Against internal photoemission, the conduction edges of insulators other than silica lay 0.5 eV too low on silicon, on average, and 0.5 eV too high on germanium. Barriers for holes were 0.7 eV too high on average, and Al₂O₃'s and HfO₂'s on silicon 0.9 to 2.3 eV too high. Nine of the alloy channels weren't compared, SiGe among them. The channel's gap, which the barrier for electrons subtracts, is unchecked, as are the density, the permittivity and the bonds.", "properties": {}}, "caveats": ["The potential feels no long-range field, and it sets where the ions near the interface end up, and so the interface's dipole. Melting eight pairs again in r²SCAN moved their mean barriers by up to 0.7 eV, and the standard errors leave that out.", "A stack has a gap if r²SCAN gives it over 0.3 eV at its one k-point. The others are averaged in, and the mean is unsound if they are the majority.", "By our own rule, a cell is partly crystallised if its cations' strongest Bragg peak is over half a perfect crystal's. Glassy ones have 0.15 to 0.4 of it, and some lie between.", "The hybrid's gaps of these glasses can miss those of real films by about 2 eV either way. Silica's is 9.9 eV against a measured 8.9 (Afanas'ev and Stesmans, 2000)."], "caution": "Some of these results are doubtful; see the notes after them.", "percent_of_stacks_with_a_gap": 100.0, "channel_gap_ev": 0.12, "values": {"electron_barrier_ev": 2.928, "hole_barrier_ev": 3.184, "insulator_gap_ev": 6.233, "density_g_cm3": 8.912, "optical_permittivity": 4.128}, "standard_errors_of_sampling": {"electron_barrier_ev": 0.084, "hole_barrier_ev": 0.108, "insulator_gap_ev": 0.142, "density_g_cm3": 0.178, "optical_permittivity": 0.071}, "standard_deviation_between_stacks_ev": 0.193, "with_the_glass_edges_from": {"r2scan": {"electron_barrier_ev": 2.273, "hole_barrier_ev": 2.259}, "hse06": {"electron_barrier_ev": 2.678, "hole_barrier_ev": 2.963}, "dielectric_dependent_pbe0_at_rest": {"electron_barrier_ev": 3.033, "hole_barrier_ev": 3.273}}, "partly_crystallised_but_counted_with_the_rest": {"stacks": "0 of 10", "cells_of_the_glass": "0 of 6"}, "definitions": "The barrier for holes is the channel's valence edge less the insulator's, and that for electrons is the insulator's conduction edge less the channel's. By our own rule, the glass's valence edge passes over one filled level for every 20 anions, which in oxides usually puts it 0.2 to 0.7 eV under the highest, and with nitrogen can put it further. Its conduction edge passes over up to as many empty levels that are spread over fewer than ten atoms.", "notes_on_the_results": {"caveats": ["The channel has next to no gap in this calculation, and any that the real one has would lower the barrier for electrons."]}, "run_times": ["r²SCAN and HSE06 on the channel's crystal in our DFT code (8 atoms): 296 s on 16 vCPUs (Intel Xeon).", "melt, quench and vibrations of the glass with PET-MAD, 6 runs (99 atoms): 858 to 1,550 s each on 4 vCPUs (AMD EPYC, Intel Xeon).", "r²SCAN relaxation of the glass in our DFT code, 6 runs (99 atoms): 121 to 575 s each on 16 vCPUs (AMD EPYC, Intel Xeon).", "levels of the glass in our DFT code, once with HSE06 and twice with dielectric-dependent PBE0, 6 runs (99 atoms): 457 to 883 s each on 16 vCPUs (AMD EPYC, Intel Xeon).", "melt and quench of the insulator on the channel with PET-MAD, 10 runs (262 atoms): 839 to 2,691 s each on 16 vCPUs (AMD EPYC, Intel Xeon).", "r²SCAN relaxation of the stack in our DFT code, 10 runs (262 atoms): 435 to 2,194 s each on 16 vCPUs (AMD EPYC, Intel Xeon)."]}